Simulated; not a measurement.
{"formula": "Ca3Cu4Zn4", "space_group": "I-43m", "property": "relaxed structure and formation energy", "method": {"name": "r²SCAN", "program": "dft", "known_error": "On alloys and other crystals with few anions or none in our tests, it missed measured formation enthalpies by 0.05 eV per atom and volumes by 1.5% on average. Its competing phases and elements may have used any of our builds. Put on one zero, their energies agreed within 0.13 meV per atom in nine of ten, but about one magnetic run in fifty ended in another state."}, "notes": ["A learned potential took the relaxation's first steps, and DFT finished it. No distortion of lower symmetry was looked for, except any that an order of spins or orbitals brings, so the crystal may be unstable against one.", "The hull is built from a list of measured and predicted phases of these elements, in the same method. Most of those were relaxed by a learned potential and then loosely by DFT, which in a few left the potential's cell as it was.", "In our tests the cohesive energies of 22 transition metals missed by 0.4 eV per atom on average, and a compound carries its elements' errors in proportion.", "The states at the Fermi level are averaged over about 0.1 eV.", "The formation energy is relative to fcc Ca, fcc Cu and hcp Zn.", "Our list of phases has no other structure of this formula, so none was compared."], "values": {"formation_energy_eV_per_atom": -0.2, "energy_above_hull_meV_per_atom": 26, "cohesive_energy_eV_per_atom": 2.72, "band_gap_eV": 0.0, "states_at_fermi_level_per_eV_per_atom": 0.37, "unenhanced_sommerfeld_coefficient_mJ_per_K2_per_mol_of_atoms": 0.88, "density_g_per_cm3": 5.07, "volume_Å3_per_atom": 18.93, "magnetic_order": "none", "dimensions_of_bonding": 3, "is_polar": false, "nearest_neighbours_Å": {"Cu–Zn": 2.35, "Ca–Zn": 3.08}, "neighbours": {"Ca": "8 Zn (4 at 3.08 and 4 at 3.51 Å), 4 Cu at 3.11 Å and 4 Ca at 3.73 Å", "Cu": "4 Zn (1 at 2.35 and 3 at 2.52 Å), 3 Cu at 2.53 Å and 3 Ca at 3.11 Å", "Zn": "4 Cu (1 at 2.35 and 3 at 2.52 Å) and 6 Ca (3 at 3.08 and 3 at 3.51 Å)"}, "shortest_distances_of_other_pairs_Å": {"Zn–Zn": 3.89}, "lowest_mixture_of_other_formulas": [{"formula": "CaZn2", "space_group": "Imma", "share_of_atoms": 0.5, "formation_energy_eV_per_atom": -0.318, "structure_is_from": "the Materials Project"}, {"formula": "CaCu5", "space_group": "P6/mmm", "share_of_atoms": 0.364, "formation_energy_eV_per_atom": -0.115, "structure_is_from": "the Materials Project"}, {"formula": "Ca3Cu4Zn2", "space_group": "C2/m", "share_of_atoms": 0.136, "formation_energy_eV_per_atom": -0.188, "structure_is_from": "OQMD"}], "energy_above_that_mixture_meV_per_atom": 26}, "structure": {"cell": {"a": 7.468}, "sites": [["Ca", "6b", 0, 0.5, 0.5], ["Cu", "8c", 0.12, 0.12, 0.12], ["Zn", "8c", 0.3015, 0.3015, 0.3015]], "relaxed_in": "r²SCAN", "before_relaxation": {"source": "a calculated one from the Alexandria database", "space_group": "I-43m", "cell": {"a": 7.569}, "sites": [["Ca", "6b", 0, 0.5, 0.5], ["Cu", "8c", 0.1193, 0.1193, 0.1193], ["Zn", "8c", 0.3009, 0.3009, 0.3009]]}}, "notes_on_the_results": {"notes": ["The relaxed crystal is itself among the listed phases, one from Alexandria.", "No lower state came from starting with parallel spins."]}, "run_times": {"relaxation_and_ground_state": ["The learned potential PET-MAD, first guess at the structure, which DFT may not use (11 atoms): 17 s on 4 vCPUs (Intel Xeon).", "r²SCAN single point, 5 runs (11 atoms): from 8 s (6×6×6 k-mesh, light settings) to 22 s (8×8×8 k-mesh) on 4 vCPUs, summing to 66 s.", "r²SCAN relaxation (11 atoms, 6×6×6 k-mesh, 4 steps): 16 s on 4 vCPUs (AMD EPYC).", "r²SCAN single point with band energies (11 atoms, 6×6×6 k-mesh, bands at 50 k-points): 21 s on 4 vCPUs (AMD EPYC).", "Together these used 8.0 vCPU-minutes."]}}